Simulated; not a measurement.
{"formula": "Fe7C3", "space_group": "P6_3mc", "property": "surface energy and work function", "of": {"face": "(0 0 0 1)", "terminations": ["4 Fe, with 3 Fe at 0.78 Å beneath it as cut", "3 C, with 3 Fe at 0.47 Å beneath it as cut"]}, "method": {"name": "r²SCAN on a slab", "program": "dft", "known_error": "In our r²SCAN tests on four faces of Fe and Ni, work functions were 0.25 to 1.0 eV too low, and Fe's mean surface energy matched measurement; other magnets' are untested."}, "notes": ["The slab was started in the crystal's magnetic order, and no other was tried at the face.", "The surface stress is rough: in our test on one face of a metal, it went from 0.8 to 1.9 N/m with the mesh and the thickness.", "The moments are sizes, for each element's outermost atoms, however deep those lie. Each is within a sphere whose radius is about 0.4 of its atom's shortest bond, so a change in that bond at the face changes the value by that alone.", "The cut breaks 51.8 Fe–Fe (2.49 to 2.69 Å) and 29.6 Fe–C (1.93 to 2.44 Å) bonds per nm², for the two new faces together.", "The slab's two sides differ, so its energy and stress are their means, and any pair of numbers is in the order of the terminations.", "The slab is bare and stoichiometric. A learned potential (PET-OMat) chose its cut and starting positions, from which r²SCAN relaxed it, with its middle held. A reconstruction may have been missed, and no other thickness was tried.", "The remaining notes are on the crystal's structure and ground state.", "A real form can lie above another if it is made at high pressure or temperature. DFT can also misrank two forms, as r²SCAN puts rutile above anatase, and hcp Co above bcc.", "r²SCAN puts the magnetic metals Cr, Fe and Co too low in energy beside many of their compounds, so one that has been made can seem unstable, most of all where that element is among its competing phases.", "r²SCAN can give a metal moments that are too large, or that the real one lacks, and can choose the wrong order."], "caution": "The crystal's structure or ground state is in some doubt; see the notes after the results.", "structure": {"cell": {"a": 6.839, "c": 4.508}, "sites": [["Fe", "2b", "1/3", "2/3", 0], ["Fe", "6c", 0.1233, 0.8767, 0.1716], ["Fe", "6c", 0.4552, 0.5448, 0.4983], ["C", "6c", 0.1845, 0.8155, 0.7754]], "relaxed_in": "r²SCAN", "starting_structure": "a calculated one from the Materials Project", "slab": {"atoms": 60, "thickness_A": 13.5, "surface_cell": {"a": 6.84, "b": 6.84, "gamma": 120.0}}}, "values": {"mean_surface_energy_J_per_m2": 2.16, "work_function_eV": [4.41, 4.84], "mean_tensile_surface_stress_averaged_over_directions_N_per_m": -1.1, "outer_atoms_move_out_from_slab_middle_A": [{"Fe": -0.08}, {"C": -0.41}], "moment_within_spheres_of_topmost_atoms_μB": [{"Fe": {"least": 2.49, "greatest": 3.14}}, {"Fe": 2.01}], "their_moment_within_spheres_in_the_crystal_μB": [{"Fe": 2.4}, {"Fe": 1.85}]}, "ground_state": {"method": "r²SCAN", "program": "dft", "energy_above_hull_meV_per_atom": 200, "magnetic_order": "ferromagnetic"}, "notes_on_the_results": {"notes": ["The remaining notes are on the crystal's structure and ground state.", "Another structure of this formula, one from the Materials Project in space group Pnma, lies 11 meV per atom below the crystal."]}, "run_times": {"this_property": ["The learned potential PET-OMat, first guess at the structure, which DFT may not use (20 atoms): 9 s on 4 vCPUs (Intel Xeon).", "The learned potential PET-OMat, screening and relaxations of candidate slabs, 5 runs: from 32 s (at most 96 atoms, 1 face) to 2.2 min (at most 96 atoms, 5 faces) on 16 vCPUs, summing to 7.3 min.", "r²SCAN relaxation in a fixed cell, 3 runs (spin-polarised, cell with vacuum, 6 steps): from 98 s (40 atoms, 48 k-points) to 6.5 min (60 atoms, 36 k-points) on 16 vCPUs, summing to 10 min.", "r²SCAN single point, 3 runs (spin-polarised, cell with vacuum): from 2.4 min to 4.8 min (both of those: 60 atoms, 64 k-points) on 16 vCPUs, summing to 10 min.", "r²SCAN single point, 2 runs (20 atoms, spin-polarised): 26 s (960 k-points) and 1.7 min (1,056 k-points) on 16 vCPUs (AMD EPYC).", "r²SCAN single point (20 atoms, 1,216 k-points, spin-polarised): 8 s on one H100 GPU.", "Together these used 8.0 vCPU-hours and 8 s of an H100.", "These runs were for 3 cuts of its faces together."]}}